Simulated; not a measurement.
{"formula": "Sr2Ag4GaAl3", "space_group": "P-4m2", "property": "plasma frequency and Fermi velocity", "method": {"name": "r²SCAN", "program": "The DFT code and BoltzTraP2 26.3.1", "known_error": "In our tests on 28 metals, its plasma frequencies missed the measured ones by 13% in the median and were mostly too high, most of all in the magnets Fe and FeSn, at 1.7 and 2.6 times the measured."}, "notes": ["BoltzTraP2 interpolated the bands from 594 irreducible k-points. The sums over the Fermi surface are at 300 K, without spin–orbit coupling. The plasma frequency is Drude's, unscreened. All electrons are taken to have one mean free path λ, which isn't calculated. Correlations that make electrons heavier are left out."], "structure": {"cell": {"a": 4.501, "c": 10.858}, "sites": [["Sr", "2g", 0, 0.5, 0.2521], ["Ag", "1a", 0, 0, 0], ["Ag", "1b", 0.5, 0.5, 0], ["Ag", "2g", 0, 0.5, 0.6334], ["Ga", "1c", 0.5, 0.5, 0.5], ["Al", "1d", 0, 0, 0.5], ["Al", "2g", 0, 0.5, 0.8763]], "relaxed_in": "r²SCAN", "starting_structure": "a calculated one from the Alexandria database"}, "values": {"plasma_frequency_eV": 5.37, "rms_fermi_velocity_1e5_m_per_s": 7.39, "resistivity_times_mean_free_path_1e-16_ohm_m2": 13.1, "lowest_plasma_frequency_eV": 4.33, "highest_plasma_frequency_eV": 5.82, "resistivity_times_mean_free_path_along_best_axis_1e-16_ohm_m2": 10.7, "resistivity_times_mean_free_path_along_worst_axis_1e-16_ohm_m2": 23.5}, "ground_state": {"method": "r²SCAN", "program": "dft", "energy_above_hull_meV_per_atom": 81, "magnetic_order": "none"}, "notes_on_the_results": {"notes": ["The plasma frequency is 5.82 eV in the ab plane and 4.33 along c, with a root mean square of 5.37. On their own k-mesh, these sums have 0.45 states per eV and atom at the Fermi level.", "The resistivity times λ is 10.7 × 10⁻¹⁶ Ω m² in the ab plane and 23.5 along c, with a harmonic mean of 13.1."]}, "run_times": {"this_property": ["r²SCAN single point with band energies (10 atoms, 196 k-points, bands at 42 k-points): 26 s on 4 vCPUs (Intel Xeon).", "r²SCAN single point with band energies, 6 runs (10 atoms, 196 k-points): from 12 s (bands at 105 k-points) to 27 s (bands at 320 k-points) on 16 vCPUs (AMD EPYC), summing to 2.0 min.", "BoltzTraP2, band interpolation and Boltzmann transport, 4 runs (10 atoms, 8 bands): from 5 s (42 irreducible k-points) to 9 s (594 irreducible k-points) on 4 vCPUs (AMD EPYC), summing to 30 s.", "Together these used 35 vCPU-minutes."]}}